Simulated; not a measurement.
{"formula": "Cu2Ag5", "space_group": "I4/mmm", "property": "orbital make-up of the electronic states", "method": {"name": "r²SCAN, with Löwdin's projections of the states", "program": "our DFT code", "known_error": "In our tests on 61 crystals, our DFT code and VASP agreed within 0.05 eV on a centre and 1 point on a share nine times in ten, but another choice of orbitals often changes a share by 10 to 60% of itself, and typically moves a centre by 0.1 eV, or by 0.3 for an early metal's d and 0.7 for a metal's p."}, "notes": ["Our DFT code projects the states on free atoms' orbitals, made orthogonal by Löwdin's method, and our own script averages over energy, so counts and shares are approximate.", "A shell's centre is the mean energy of the middle 80% of its filled states, over all its element's atoms, and its marks are the means around their 10% and 90% points. Its count includes its share of the bonds, so a formally empty shell has one too.", "Energies are from the Fermi level, and states are counted down to −12 eV. A shell may have gaps between its marks, so its centre is a mean and needn't be a level. Weight in a distant band can pull a mark far out, and the centre too.", "Densities of states are of both spins, and are converged to about 5%, except beside narrow peaks and in dips. Those at the Fermi level are averaged over about 0.1 eV, so beside a steep edge they take in its tail."], "caution": "Some of these results are doubtful; see the notes after them.", "structure": {"cell": {"a": 2.869, "c": 26.568}, "sites": [["Cu", "4e", 0, 0, 0.2761], ["Ag", "2a", 0, 0, 0], ["Ag", "4e", 0, 0, 0.1574], ["Ag", "4e", 0, 0, 0.4214]], "relaxed_in": "r²SCAN", "starting_structure": "a calculated one from the Open Quantum Materials Database"}, "values": {"filled_shells": {"Cu 3d": {"electrons_per_atom": 9.8, "centre_eV": -2.79, "lower_mark_eV": -4.3, "upper_mark_eV": -1.9}, "Ag 4d": {"electrons_per_atom": 9.9, "centre_eV": -4.84, "lower_mark_eV": -6.2, "upper_mark_eV": -3.4}}, "states_at_the_fermi_level_per_eV_per_atom": 0.27, "mean_states_per_eV_per_atom_in_ranges_from_the_fermi_level": {"−1.5 to 0 eV": 0.27, "−0.3 to 0 eV": 0.26, "0 to 0.3 eV": 0.27, "0 to 1.5 eV": 0.26}, "shares_at_the_fermi_level_percent": {"Ag 4d": 11, "Cu 3d": 9, "the rest": 80}, "states_at_the_fermi_level_per_eV_per_atom_of_its_element": {"Cu 3d": 0.085, "Ag 4d": 0.04}}, "ground_state": {"method": "r²SCAN", "program": "our DFT code", "energy_above_hull_meV_per_atom": 45, "magnetic_order": "none"}, "notes_on_the_results": {"notes": ["Within 1.5 eV of the Fermi level the density of states, per eV and atom and averaged over about 0.1 eV, is highest (0.32) at the lower end of that range. Within 1.5 eV of the Fermi level it is lowest (0.24) at +1.40 eV.", "The rest of the states lies in shells that aren't named, such as most elements' outer s, or in no orbital, as between the atoms. At the Fermi level it is so large that the named shells are a poor description. Most metals' empty p shells aren't projected on, so their neighbours' counts and shares take in part of that weight."]}, "run_times": {"this_property": ["Our DFT code, r²SCAN single point with density of states (7 atoms, 12×12×12 k-mesh, 23×23×23 k-mesh for the density of states): 32 s on 16 vCPUs (AMD EPYC)."]}}